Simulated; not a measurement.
{"formula": "Tl2CdTiO4", "space_group": "Pmn2_1", "property": "electric field gradients and quadrupole couplings", "method": {"name": "r²SCAN+rVV10", "program": "dft", "known_error": "In our tests on 74 crystals, 83 quadrupole couplings of various elements lay typically 10% from the measured ones, and within 25% four times in five, though small ones can be far off."}, "notes": ["The gradients are for atoms at rest. Vzz is the tensor's principal value of largest size. A coupling is the size of eQVzz/h, for the isotope's tabulated quadrupole moment Q (Stone, IAEA, INDC(NDS)-0833, 2021). A site's number counts its element's sites in the structure's order.", "Spin–orbit coupling is left out, which can move the gradients at and beside Tl. In our tests it moved some heavy elements' by next to nothing, and Bi's in Bi₂Se₃ by over half.", "We haven't compared a gradient at Tl with measurement, so the known error doesn't cover it.", "The remaining notes are on the crystal's structure and ground state.", "The gap in r²SCAN+rVV10 is typically 20 to 30% too narrow, by our tests."], "structure": {"cell": {"a": 6.917, "b": 8.012, "c": 5.37}, "sites": [["Tl", "4b", 0.2497, 0.1617, 0], ["Cd", "2a", 0, 0.3744, 0.4804], ["Ti", "2a", 0, 0.6129, 0.9738], ["O", "2a", 0, 0.3916, 0.0669], ["O", "2a", 0, 0.6293, 0.634], ["O", "4b", 0.217, 0.716, 0.0847]], "relaxed_in": "r²SCAN+rVV10", "starting_structure": "a calculated one from the Alexandria database"}, "values": {"sites": {"Tl": {"Vzz_1e21_V_per_m2": -16.3, "asymmetry": 0.29}, "Cd": {"Vzz_1e21_V_per_m2": -8.27, "asymmetry": 0.66}, "Ti": {"Vzz_1e21_V_per_m2": 2.11, "asymmetry": 0.69, "Vzz_axis": "at 59° to its shortest bond (to O)", "isotope": "49Ti", "quadrupole_coupling_size_MHz": 12.6, "highest_NQR_line_MHz": 2.56}, "O1": {"Vzz_1e21_V_per_m2": 2.89, "asymmetry": 0.61, "isotope": "17O", "quadrupole_coupling_size_MHz": 1.79, "highest_NQR_line_MHz": 0.504}, "O2": {"Vzz_1e21_V_per_m2": 3.22, "asymmetry": 0.08, "isotope": "17O", "quadrupole_coupling_size_MHz": 2.0, "highest_NQR_line_MHz": 0.598}, "O3": {"Vzz_1e21_V_per_m2": 3.99, "asymmetry": 0.67, "isotope": "17O", "quadrupole_coupling_size_MHz": 2.47, "highest_NQR_line_MHz": 0.69}}}, "ground_state": {"method": "r²SCAN+rVV10", "program": "dft", "energy_above_hull_meV_per_atom": 65, "magnetic_order": "none"}, "run_times": {"this_property": ["r²SCAN+rVV10 single point with electric field gradients (16 atoms, 120 k-points): 74 s on 4 vCPUs (Intel Xeon)."]}}